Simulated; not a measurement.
{"formula": "TiSi2", "space_group": "Fddd", "property": "relaxed structure and ground state", "method": {"name": "LDA", "program": "dft", "in_general": "The crystal is relaxed with density functional theory in a plane-wave PAW code, using LDA, the local density approximation, with spin. DFT starts from a learned potential's guess (PET-MAD or PET-OMat) where that lies near the starting structure, and from the starting structure too where the guess goes far. A few collinear magnetic orders are tried wherever a moment survives, and the relaxation keeps the starting symmetry unless such an order lowers it. All this is at 0 K, for perfectly ordered crystals, without zero-point energy, spin–orbit coupling, a Hubbard U or long-range dispersion forces.", "caveats": ["Its PAW files were made for PBE, and in tests two programs' LDA formation energies typically differed by 0.01 eV per atom, and by 0.02 in oxides."]}, "values": {"volume_Å3_per_atom": 13.5, "density_g_per_cm3": 4.27, "formation_energy_eV_per_atom": -0.662, "band_gap_eV": 0.0, "magnetic_order": "none"}, "structure": {"origin_choice": 2, "cell": {"a": 4.725, "b": 8.124, "c": 8.439}, "sites": [["Ti", "8a", 0.125, 0.125, 0.125], ["Si", "16f", 0.125, 0.4607, 0.125]], "relaxed_in": "LDA", "starting_structure": "a measured one from the Crystallography Open Database", "before_relaxation": {"space_group": "Fddd", "origin_choice": 2, "cell": {"a": 4.8, "b": 8.268, "c": 8.552}, "sites": [["Ti", "8a", 0.125, 0.125, 0.125], ["Si", "16f", 0.125, 0.4617, 0.125]]}}, "measured": ["Measured at an unlisted temperature: a = 4.800 Å, b = 8.268 Å and c = 8.552 Å (Materials Research Society Symposia Proceedings 646 N4.3.1, 2001; COD 1532210). The relaxed volume is 4.5% smaller. In the measured cell, the relaxed fractional coordinates put every atom within 0.01 Å of its measured place."], "notes_on_the_results": {"notes": ["Relaxed TiSi₂: space group Fddd, 6 atoms in the primitive cell, 13.50 Å³ per atom, 4.27 g/cm³", "Neighbours: Ti has 10 Si (4 at 2.52, 4 at 2.71 and 2 at 2.73 Å) and 4 Ti at 3.16 Å. Si has 5 Si (2 at 2.50, 1 at 2.67 and 2 at 2.74 Å) and 5 Ti (2 at 2.52, 2 at 2.71 and 1 at 2.73 Å).", "Formation energy: −0.662 eV per atom, from ω-Ti (space group P6/mmm; LDA puts this form 24 meV per atom lower than hcp Ti) and Si (space group Fd-3m).", "Magnetism: no moments. No lower state came from starting with parallel spins.", "Band gap (LDA): none, so it is a metal. The density of states at the Fermi level, averaged over about 0.1 eV, is 0.37 per eV per atom."]}, "run_times": {"this_calculation": ["LDA single point, 5 runs (6 atoms): from 3 s (432 k-points, light settings) to 12 s (432 k-points, spin-polarised, light settings) on 4 vCPUs, summing to 30 s.", "LDA relaxation (6 atoms, 8×8×8 k-mesh, 7 steps): 26 s on 4 vCPUs (Intel Xeon).", "LDA relaxation (6 atoms, 1,080 k-points, 4 steps): 5 s on 16 vCPUs (AMD EPYC).", "LDA single point with band energies (6 atoms, 576 k-points, bands at 428 k-points): 4 s on 4 vCPUs (AMD EPYC).", "Together these used 5.3 vCPU-minutes."]}}